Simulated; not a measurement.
{"formula": "AgTe2S", "space_group": "Cm", "property": "optical response and colour of a metal", "method": {"name": "r²SCAN+rVV10", "program": "dft", "known_error": "In our tests on 21 metals, its reflectance near 633 nm missed the measured one by 4 percentage points in the median, but by 19 to 28 in copper, TiN and AuAl₂, and in an earlier test by 38 in VN."}, "notes": ["The spectrum is that of independent particles, without local fields or spin–orbit coupling. The free electrons' damping isn't calculated, but taken as 0.1 eV. The transitions between bands are smeared by 0.1 eV, and their lifetimes, which would smooth peaks and dips, are left out.", "r²SCAN+rVV10 puts the filled d bands of Ag too high, so any transitions from them begin too low, in a true metal by some tenths of an eV.", "The lowest plasmon is taken as the first energy at which ε₁ rises through zero with an ε₂ under 2, or under 5 if that zero is sharp. The strongest peak of energy loss can lie far higher."], "values": {"unscreened_plasma_energy_of_free_electrons_eV": 3.13, "least_unscreened_plasma_energy_over_polarisations_eV": 1.36, "polarisation_of_plasmon_and_onset": "in the direction in which the crystal conducts best", "lowest_plasmon_eV": 4.23, "interband_onset_eV": null, "width_of_clear_window_above_plasmon_eV": 0.0, "reflectance_percent": {"450 nm": 61, "550 nm": 59, "633 nm": 56, "650 nm": 55}, "permittivity_at_633_nm": {"ε1": 1.5, "ε2": 21}, "interband_ε2": {"0.5 eV": 8.5, "0.75 eV": 18, "1 eV": 26, "1.25 eV": 29, "1.5 eV": 30, "2 eV": 20, "3 eV": 14, "5 eV": 4.4}, "colour_CIELAB": {"L*": 81, "a*": -2, "b*": -2, "C*": 3}, "sunlight_absorbed_by_an_opaque_piece_percent": 43, "daylight_through_a_10_nm_film_percent": 19, "width_of_hyperbolic_range_eV": 0.1, "absorption_of_a_small_sphere_in_water_um2_per_um3": {"400 to 700 nm": 13, "700 to 1350 nm": 3.3}, "mean_interband_ε2_from_800_to_2500_nm": 24}, "structure": {"cell": {"a": 7.971, "b": 3.872, "c": 7.11, "beta": 109.28}, "sites": [["Ag", "2a", 0, 0, 0], ["Te", "2a", 0.2708, 0, 0.7707], ["Te", "2a", 0.5169, 0, 0.4714], ["S", "2a", 0.6566, 0, 0.2173]], "relaxed_in": "r²SCAN+rVV10", "starting_structure": "a calculated one from the Alexandria database"}, "ground_state": {"method": "r²SCAN+rVV10", "program": "dft", "energy_above_hull_meV_per_atom": 85, "magnetic_order": "none"}, "notes_on_the_results": {"notes": ["A reflectance is a flat surface's at normal incidence, and the colour is that of its mirror reflection in daylight. They and ε are means over polarisations. The film is free-standing, and the sunlight is AM1.5G. The sphere is far smaller than the wavelength, and a value for a range is a mean over photon energy.", "The crystal is so anisotropic that the film is calculated from the whole tensor of ε, and not from its mean. The film's value is the daylight that passes through flat grains which are much wider than the wavelength, averaged over all their orientations, for unpolarised light that falls face on. A single crystal 10 nm thick would pass 16 to 23%, depending on its orientation. A film whose grains are far smaller than its thickness would pass 20%, by Bruggeman's effective medium. We haven't tested either model of the grains against a measured film, and grains of a size between them can give a value outside both.", "The free electrons' plasma energy is 3.13 eV (4.1 along b, 3.3 at 44° from c and 1.4 at 25° from a). The plasmon is given for light polarised in the direction in which the crystal conducts best. That polarisation's ε₁ first rises through zero at 0.57 eV, but with an ε₂ of 33 that is too damped to count as a plasmon. The lowest zero that is sharp, or has little loss, is the plasmon at 4.23 eV.", "Up to 8 eV, the mean ε₂ of the transitions between bands has local peaks of 30 at 1.2 eV and 6.1 at 5.4 eV. For light polarised in the direction in which the crystal conducts best, the ε₂ of the transitions between bands is already over 1 at 0.3 eV, the lowest energy that is looked at, so no onset is given. It is over 1 at the plasmon, so no clear window, in which it would stay under 1, opens there.", "At 633 nm, by axis, ε is −6.6 + 24i along b, −6.1 + 28i at 48° from c and 17 + 9.8i at 28° from a. Depending on the polarisation, the reflectance runs from 41 to 63%, a contrast of 22 points.", "Between 0.5 and 5 eV, a small sphere of it in water absorbs with its most prominent peak at 3.81 eV, where its cross-section for each volume is 82 μm² per μm³ and ε is −2.4 + 2.6i for the polarisation that absorbs most. The sphere's plasmon needs ε₁ near −3.5 and a small ε₂.", "From 0.33 eV to 0.43 eV the crystal is hyperbolic: ε₁ is negative for one polarisation and positive for another, and in both larger in size than ε₂. The loss matters least at 0.36 eV, where ε is −67 + 38i along b and 7.9 + 3.9i at 24° from a. Its lower end is set by the positive ε₁, and just beyond it ε is 4.4 + 5.3i at 25° from a. Its upper end is set by the negative ε₁, and just beyond it ε is −14 + 16i at 42° from c."]}, "run_times": {"this_property": ["r²SCAN+rVV10 single point with independent-particle optics (4 atoms, 576 k-points, 288-point k-mesh for the optics, 59 bands, k·p interpolation between the k-points): 80 s on 4 vCPUs (Intel Xeon)."]}}